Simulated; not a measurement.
{"formula": "NaBaTbBr6", "space_group": "P-31c", "property": "refractive index and optical absorption", "method": {"name": "r²SCAN+rVV10 by independent particles, moved to HSE06's gap, without excitons, local fields, phonons or spin–orbit coupling", "program": "our DFT code", "known_error": "We have no test with 4f electrons held in the core, and in our tests on 54 other crystals with direct gaps over 1.2 eV, it missed the refractive index measured below the gap by 3% on average."}, "notes": ["The 4f electrons of Tb are held in the core, so every transition from or to them is missing, and the real crystal can absorb light below these onsets.", "The onsets rest on HSE06's gap, which is too narrow in such halides, and leave out excitons, which lower a real edge and so take back part of that error. In our tests on five, that gap lay from 1.5 eV under the measured edge of absorption to 0.3 above it.", "The remaining notes are on the crystal's structure and ground state.", "Tb is calculated as trivalent, with its 4f electrons held in the core, so their moment and levels are left out. Its PAW file is pslibrary's, regenerated with an added f projector that was set by agreement with VASP.", "The gap in r²SCAN+rVV10 is usually too narrow, but the 4f levels that are left out, above all Pr's and Tb's, can really lie inside a wide gap, and make the real one narrower still."], "values": {"refractive_index_at_long_wavelengths": 1.77, "electronic_permittivity": 3.12, "refractive_index_at_589_nm": 1.8, "birefringence_at_long_wavelengths": 0.005, "birefringence_at_589_nm": 0.005, "abbe_number": 31, "onset_of_direct_absorption_at_1_per_μm_eV": 5.74, "onset_above_band_gap_eV": 0.1, "onset_of_direct_absorption_at_10_per_μm_eV": 5.83, "direct_absorption_at_589_nm_per_μm": 0, "efficiency_of_an_ideal_solar_cell_0.5_μm_thick_by_direct_absorption_percent": 0.0}, "structure": {"cell": {"a": 7.362, "c": 13.596}, "sites": [["Na", "2c", "1/3", "2/3", 0.25], ["Ba", "2b", 0, 0, 0], ["Tb", "2d", "2/3", "1/3", 0.25], ["Br", "12i", 0.0112, 0.3684, 0.6308]], "relaxed_in": "r²SCAN+rVV10", "starting_structure": "a calculated one from the Alexandria database"}, "ground_state": {"method": "r²SCAN+rVV10", "program": "our DFT code", "energy_above_hull_meV_per_atom": 46, "magnetic_order_without_4f_moments": "none"}, "notes_on_the_results": {"notes": ["Every transition is moved up by 0.75 eV, which makes the least direct gap 5.69 eV, as in HSE06. The band gap in HSE06 is 5.64 eV, and without phonons nothing is absorbed between the two.", "The transition across r²SCAN+rVV10's least direct gap, at M, is forbidden or nearly so: its Kane energy 2|p|²/m is under 0.01 eV. The first transition at that point whose mean Kane energy is 1 eV or more lies 0.36 eV higher.", "The polarisations' onsets lie close together: their spread, from where one reaches 1 per μm to where all do, is 0.01 eV.", "Up to 13 eV, the mean ε₂, smoothed by 0.1 eV, has peaks of 5.1 at 6.3 eV and 4.8 at 8.3 eV."]}, "run_times": {"this_property": ["Our DFT code, HSE06 single point with band energies (18 atoms, 12 k-points, bands at 3 k-points): 2.3 min on 16 vCPUs (Intel Xeon).", "Our DFT code, r²SCAN+rVV10 single point with independent-particle optics (18 atoms, 32 k-points, 201 bands, k·p interpolation between the k-points): 77 s on 4 vCPUs (AMD EPYC).", "Our DFT code, r²SCAN+rVV10 single point with independent-particle optics (18 atoms, 32 k-points, 1 k-point for the optics, 78 empty bands): 50 s on 4 vCPUs (Intel Xeon).", "Together these used 45 vCPU-minutes."]}}